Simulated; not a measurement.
{"formula": "BaSm2NiO5", "space_group": "Immm", "property": "infrared spectrum", "method": {"name": "r²SCAN+U (U = 2.4 eV on Ni), from the harmonic vibrations at Γ and the Born charges, with those charges from Berry phases, and with the electronic permittivity in HSE06", "program": "our DFT code", "known_error": "In our tests of r²SCAN on 200 measured infrared and Raman lines of 41 crystals, half of the frequencies were within 1.6% and nine in ten within 7%, soft ones worst, but no intensity was compared with a measurement; none of those tests used our PAW files with 4f in the core or was on a magnet."}, "notes": ["In our tests HSE06's electronic permittivity was 5% below the measured one in MnO, and 7 to 25% below PBEsol+U's in four oxides.", "By symmetry, the optical modes are 3Ag + B1g + 2B2g + 3B3g, seen in Raman spectra alone; 5B1u + 5B2u + 4B3u, seen in infrared spectra alone; and Au, seen in neither.", "Only a few kinds of bond are examined in naming a mode's motion, so it may also stretch others.", "The magnetic order has less symmetry than the atoms, and the modes are averaged over its domains, so any splitting that it causes is left out.", "The lines are at their harmonic, transverse frequencies. Stability away from Γ wasn't calculated. Intensities are areas, averaged over directions and for a mole of the formula as it's written. A relative one has the largest as 100, and is null where symmetry forbids the line. Brackets give the direction of the field that is absorbed. Only the main shares of the kinetic energy are given.", "The remaining notes are on the crystal's structure and ground state.", "Sm is calculated as trivalent, with its 4f electrons held in the core, so their moment and levels are left out. Its PAW file is pslibrary's, regenerated with an added f projector that was set by agreement with VASP.", "Sm's empty 4f level may really lie below the conduction band, and narrow the gap.", "In our tests on oxides of divalent Mn or Ni, the gap in r²SCAN with a U was mostly too narrow, by up to 1.8 eV.", "r²SCAN+U can choose the wrong magnetic order, or give one to a crystal that really has none."], "structure": {"cell": {"a": 3.809, "b": 5.869, "c": 11.584}, "sites": [["Ba", "2a", 0, 0, 0], ["Sm", "4j", 0.5, 0, 0.2974], ["Ni", "2c", 0.5, 0.5, 0], ["O", "2d", 0.5, 0, 0.5], ["O", "8l", 0, 0.2409, 0.3538]], "relaxed_in": "r²SCAN+U (U = 2.4 eV on Ni)", "starting_structure": "a measured one from the Crystallography Open Database"}, "values": {"infrared_active_lines": 14, "strongest_line_cm-1": 309, "its_intensity_km_per_mol": 1535, "total_intensity_km_per_mol": 6635, "highest_polar_longitudinal_frequency_cm-1": 759, "lines": [{"frequency_cm-1": 36, "symmetry": "B3u (∥ a)", "relative_intensity": 5, "raman_active": false, "kinetic_energy": "Ba 76%, Sm 18%"}, {"frequency_cm-1": 86, "symmetry": "B2u (∥ b)", "relative_intensity": 5, "raman_active": false, "kinetic_energy": "Ba 45%, Sm 29%, Ni 17%"}, {"frequency_cm-1": 105, "symmetry": "B1u (∥ c)", "relative_intensity": 4, "raman_active": false, "kinetic_energy": "Ba 72%"}, {"frequency_cm-1": 113, "symmetry": "B2u (∥ b)", "relative_intensity": 12, "raman_active": false, "kinetic_energy": "Ni 40%, O 32%, Ba 28%"}, {"frequency_cm-1": 123, "symmetry": "B2g", "relative_intensity": null, "raman_active": true, "kinetic_energy": "Sm 99%"}, {"frequency_cm-1": 165, "symmetry": "B2u (∥ b)", "relative_intensity": 0, "raman_active": false, "kinetic_energy": "O 79%, Ni 17%"}, {"frequency_cm-1": 177, "symmetry": "B3g", "relative_intensity": null, "raman_active": true, "kinetic_energy": "O 100%"}, {"frequency_cm-1": 178, "symmetry": "Ag", "relative_intensity": null, "raman_active": true, "kinetic_energy": "Sm 100%"}, {"frequency_cm-1": 180, "symmetry": "B3u (∥ a)", "relative_intensity": 36, "raman_active": false, "kinetic_energy": "Ni 45%, Sm 28%, O 27%"}, {"frequency_cm-1": 199, "symmetry": "B1u (∥ c)", "relative_intensity": 24, "raman_active": false, "kinetic_energy": "Ni 74%", "motion": "stretches Ni–O"}, {"frequency_cm-1": 206, "symmetry": "B3g", "relative_intensity": null, "raman_active": true, "kinetic_energy": "Sm 99%"}, {"frequency_cm-1": 256, "symmetry": "Au", "relative_intensity": null, "raman_active": false, "kinetic_energy": "O 100%"}, {"frequency_cm-1": 268, "symmetry": "B2u (∥ b)", "relative_intensity": 73, "raman_active": false, "kinetic_energy": "O 70%, Ni 16%"}, {"frequency_cm-1": 300, "symmetry": "B2g", "relative_intensity": null, "raman_active": true, "kinetic_energy": "O 99%"}, {"frequency_cm-1": 309, "symmetry": "B1u (∥ c)", "relative_intensity": 100, "raman_active": false, "kinetic_energy": "O 70%, Sm 28%"}, {"frequency_cm-1": 309, "symmetry": "B3u (∥ a)", "relative_intensity": 71, "raman_active": false, "kinetic_energy": "O 72%, Ni 26%"}, {"frequency_cm-1": 330, "symmetry": "B1g", "relative_intensity": null, "raman_active": true, "kinetic_energy": "O 100%"}, {"frequency_cm-1": 367, "symmetry": "B2u (∥ b)", "relative_intensity": 49, "raman_active": false, "kinetic_energy": "O 96%", "motion": "stretches Ni–O"}, {"frequency_cm-1": 405, "symmetry": "B3g", "relative_intensity": null, "raman_active": true, "kinetic_energy": "O 99%", "motion": "stretches Ni–O"}, {"frequency_cm-1": 416, "symmetry": "B1u (∥ c)", "relative_intensity": 28, "raman_active": false, "kinetic_energy": "O 98%"}, {"frequency_cm-1": 421, "symmetry": "Ag", "relative_intensity": null, "raman_active": true, "kinetic_energy": "O 100%"}, {"frequency_cm-1": 506, "symmetry": "Ag", "relative_intensity": null, "raman_active": true, "kinetic_energy": "O 100%", "motion": "stretches Ni–O"}, {"frequency_cm-1": 562, "symmetry": "B1u (∥ c)", "relative_intensity": 0, "raman_active": false, "kinetic_energy": "O 100%"}, {"frequency_cm-1": 727, "symmetry": "B3u (∥ a)", "relative_intensity": 23, "raman_active": false, "kinetic_energy": "O 82%, Ni 18%", "motion": "stretches Ni–O"}]}, "ground_state": {"method": "r²SCAN+U", "program": "our DFT code", "energy_above_hull_meV_per_atom": 0, "magnetic_order_without_4f_moments": "antiferromagnetic"}, "notes_on_the_results": {"notes": ["The Born charges, as means over directions and each element's atoms, are 2.86 for Ba, 3.79 for Sm, 1.90 for Ni and −2.47 for O. A line's dipole needn't follow from the mean Born charges, since their principal values run from −3.00 to −1.63 for O."]}, "run_times": {"this_property": ["Our DFT code, r²SCAN+U finite-difference Γ-point phonons with their ground state (18 atoms, 63 k-points, spin-polarised): 16 min on 16 vCPUs (AMD EPYC).", "Our DFT code, r²SCAN+U single point with Berry-phase polarisation, 16 runs (18 atoms, 5×5×5 k-mesh, spin-polarised): 19 to 44 s each on 16 vCPUs, summing to 8.6 min.", "Our DFT code, HSE06 single point (18 atoms, 3×3×3 k-mesh, spin-polarised): 3.1 min on 16 vCPUs (AMD EPYC).", "Our DFT code, HSE06 DFPT permittivity and Born charges with their ground state (18 atoms, 3×3×3 k-mesh, spin-polarised): 12 min on 32 vCPUs (AMD EPYC).", "Together these used 14 vCPU-hours."]}}